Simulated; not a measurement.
{"formula": "RbKGa3", "space_group": "I4/mmm", "property": "band gap", "method": {"name": "HSE06, without phonons or spin–orbit coupling, but for the values that name the coupling", "program": "dft", "known_error": "In our tests on 27 semiconductors to which it gave under 1 eV, HSE06 missed the measured gap by 0.2 eV on average."}, "notes": ["HSE06's band edges were sought on its k-mesh, at points where the ground state's bands lie at or near their edges, and where its own levels pointed to a narrower gap. So a place that symmetry doesn't fix is usually taken from those bands, and is only rough.", "Coordinates of k are in the reciprocal axes of the conventional cell."], "values": {"band_gap_eV": 0.59, "gap_type": "indirect", "valence_top_at": "zone-boundary point k = (0.5, 0.5, 0.5)", "conduction_bottom_at": "Γ", "least_direct_gap_eV": 0.72, "least_direct_gap_at": "near k = (0.53, 0.47, 0)", "band_gap_with_spin_orbit_eV": 0.59}, "structure": {"cell": {"a": 6.142, "c": 15.095}, "sites": [["Rb", "4d", 0, 0.5, 0.25], ["K", "4e", 0, 0, 0.3926], ["Ga", "4e", 0, 0, 0.1344], ["Ga", "8i", 0.294, 0, 0]], "relaxed_in": "r²SCAN", "starting_structure": "a calculated one from the Open Quantum Materials Database"}, "ground_state": {"method": "r²SCAN", "program": "dft", "energy_above_hull_meV_per_atom": 6, "band_gap_eV": 0.43, "magnetic_order": "none"}, "notes_on_the_results": {"notes": ["Spin–orbit coupling doesn't change the gap in r²SCAN on this structure, and so is taken not to change HSE06's."]}, "run_times": {"this_property": ["HSE06 single point with band energies (10 atoms, 75 k-points, bands at 7 k-points): 27 s on 16 vCPUs (Intel Xeon).", "r²SCAN+SOC single point with band energies (10 atoms, 75 k-points, with a search for the band edges over many further k-points): 21 s on 16 vCPUs (Intel Xeon).", "Together these used 13 vCPU-minutes.", "Of these, the runs added for a study of the band edges with spin–orbit coupling (methods run: r²SCAN+SOC) used 5.6 vCPU-minutes.", "A calculation may also rest on runs that weren't added for it."]}}